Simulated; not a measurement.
{"formula": "La2RuZnC", "space_group": "P4/mmm", "property": "electric field gradients and quadrupole couplings", "method": {"name": "r²SCAN", "program": "dft", "known_error": "In our tests on 74 crystals, 83 quadrupole couplings of various elements lay typically 10% from the measured ones, and within 25% four times in five, though small ones can be far off."}, "notes": ["The gradients are for atoms at rest. Vzz is the tensor's principal value of largest size. A coupling is the size of eQVzz/h, for the isotope's tabulated quadrupole moment Q (Stone, IAEA, INDC(NDS)-0833, 2021)."], "caution": "Some of these results are doubtful; see the notes after them.", "values": {"sites": {"La": {"Vzz_1e21_V_per_m2": -28.6, "asymmetry": 0.39, "Vzz_axis": "at right angles to c (towards a neighbouring C)", "isotope": "139La", "quadrupole_coupling_size_MHz": 142, "highest_NQR_line_MHz": 30.1}, "Ru": {"Vzz_1e21_V_per_m2": -27.6, "asymmetry": 0.0, "isotope": "101Ru", "quadrupole_coupling_size_MHz": 307, "highest_NQR_line_MHz": 92.2}, "Zn": {"Vzz_1e21_V_per_m2": -2.27, "asymmetry": 0.0, "isotope": "67Zn", "quadrupole_coupling_size_MHz": 6.7, "highest_NQR_line_MHz": 2.01}, "C": {"Vzz_1e21_V_per_m2": -3.65, "asymmetry": 0.0}}}, "structure": {"cell": {"a": 5.336, "c": 3.895}, "sites": [["La", "2e", 0, 0.5, 0.5], ["Ru", "1a", 0, 0, 0], ["Zn", "1c", 0.5, 0.5, 0], ["C", "1b", 0, 0, 0.5]], "relaxed_in": "r²SCAN", "starting_structure": "a calculated one from the Alexandria database"}, "ground_state": {"method": "r²SCAN", "program": "dft", "energy_above_hull_meV_per_atom": 65, "magnetic_order": "none"}, "notes_on_the_results": {"notes": ["At Ru, Zn and C, a coarser mesh of k-points may change the gradient by up to a quarter, or by 0.04 × 10²¹ V/m² where it is small."]}, "run_times": {"this_property": ["r²SCAN single point with electric field gradients, 2 runs (5 atoms): 15 s (1,584 k-points) and 33 s (3,388 k-points) on 4 vCPUs (AMD EPYC)."]}}